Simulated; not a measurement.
{"formula": "Ru2Sn3", "space_group": "P-4c2", "property": "surface energy and work function", "of": {"face": "(1 0 0)", "terminations": ["Sn, with 2 Ru at 0.98 Å beneath it as cut", "Sn, with Sn at 0.26 Å and 2 Ru at 1.38 Å beneath it as cut"]}, "method": {"name": "r²SCAN on a slab", "program": "dft", "known_error": "In our r²SCAN tests, work functions were 0.2 eV too low on average and up to 0.7 (37 faces of 16 crystals), and five elements' mean surface energies within 21% of measurement; compounds' are untested."}, "notes": ["The surface stress is rough: in our test on one face of a metal, it went from 0.8 to 1.9 N/m with the mesh and the thickness.", "The cut breaks 19.4 Ru–Sn (2.58 to 2.81 Å) and 9.7 Sn–Sn (3.15 to 3.27 Å) bonds per nm², for the two new faces together.", "The slab's two sides differ, so its energy and stress are their means, and any pair of numbers is in the order of the terminations.", "The slab is bare and stoichiometric. A learned potential (PET-OMat) chose its cut and starting positions, from which r²SCAN relaxed it, with its middle held. A reconstruction may have been missed, and no other thickness was tried.", "The values leave out spin–orbit coupling."], "caution": "The crystal's structure or ground state is in some doubt; see the notes after the results.", "values": {"mean_surface_energy_J_per_m2": 1.74, "work_function_eV": [4.57, 4.42], "mean_tensile_surface_stress_averaged_over_directions_N_per_m": 2.5, "outer_atoms_move_out_from_slab_middle_A": [{"Sn": -0.19}, {"Sn": -0.25}]}, "structure": {"cell": {"a": 6.196, "c": 9.973}, "sites": [["Ru", "2a", 0, 0, 0.25], ["Ru", "2d", 0.5, 0.5, 0], ["Ru", "4i", 0, 0.5, 0.1238], ["Sn", "4e", 0.3205, 0.3205, 0.25], ["Sn", "8j", 0.1582, 0.2782, 0.9159]], "relaxed_in": "r²SCAN", "starting_structure": "a measured one from the Crystallography Open Database", "slab": {"atoms": 40, "thickness_A": 12.4, "surface_cell": {"a": 6.2, "b": 9.97, "gamma": 90.0}}}, "ground_state": {"method": "r²SCAN", "program": "dft", "energy_above_hull_meV_per_atom": 0, "magnetic_order": "none"}, "notes_on_the_results": {"notes": ["Another cut of this face gives 1.82 J/m², as the mean of its two sides.", "The remaining notes are on the crystal's structure and ground state.", "The ground state's bands, in r²SCAN, touch or overlap only slightly, and that functional can close a real gap.", "Spin–orbit coupling takes the ground state's density of states at the Fermi level from 0.04 to 0.00 per eV per atom."]}, "run_times": {"this_property": ["The learned potential PET-OMat, first guess at the structure, which DFT may not use (20 atoms): 15 s on 4 vCPUs (AMD EPYC).", "The learned potential PET-OMat, screening and relaxations of candidate slabs, 4 runs: from 62 s (at most 112 atoms, 1 face) to 3.1 min (at most 112 atoms, 12 faces) on 16 vCPUs (Intel Xeon), summing to 6.9 min.", "r²SCAN relaxation in a fixed cell, 7 runs (cell with vacuum): from 1.9 min (40 atoms, 24 k-points, 7 steps) to 9.3 min (80 atoms, 12 k-points, 12 steps) on 16 vCPUs (AMD EPYC), summing to 27 min.", "r²SCAN single point, 12 runs: from 36 s (20 atoms, 567 k-points) to 4.3 min (80 atoms, 30 k-points, cell with vacuum) on 16 vCPUs (AMD EPYC), summing to 25 min.", "Together these used 16 vCPU-hours.", "These runs were for 7 cuts of its faces together."]}}